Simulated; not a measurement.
{"formula": "BiGeTe3", "space_group": "P-31m", "property": "doping limits", "method": {"name": "r²SCAN+rVV10 supercells of the charged native defects, at one k-point, corrected for their size, and set against HSE06's band edges", "program": "VASP 6.6.1, with our DFT code for the band edges and the permittivity, and pydefect 0.10.1 for the correction", "known_error": "Where two crystals' limits differed by 0.75 eV or more, the one with the lower value had reached the higher measured carrier density in 26 of 26 p-type pairs, mostly against three oxides, and 36 of 47 n-type ones, and in wide gaps the limits can be too hopeful by 0.7 eV or more."}, "notes": ["A limit is the Fermi level at which the first of these native defects costs nothing, and says nothing of whether a dopant dissolves or is shallow.", "The remaining notes are on the crystal's structure and ground state.", "Without spin–orbit coupling, the gap in r²SCAN+rVV10 of a compound of Pb, Bi or Po can be far wider than the real one, as it is in PbTe and Bi₂Te₃.", "With spin–orbit coupling a gap in r²SCAN+rVV10 is usually too narrow, so it needn't be nearer the real one than the gap without."], "structure": {"cell": {"a": 7.359, "c": 7.258}, "sites": [["Bi", "2c", "1/3", "2/3", 0], ["Ge", "2e", 0, 0, 0.1661], ["Te", "6k", 0.3349, 0, 0.277]], "relaxed_in": "r²SCAN+rVV10", "starting_structure": "a calculated one, made by putting other elements into a structure from the Materials Project or the Crystallography Open Database and relaxing it with the learned potential PET-OMat"}, "values": {"host_band_gap_eV": 0.75, "p_type_limit_above_valence_band_eV": -0.36, "n_type_limit_below_conduction_band_eV": 0.1, "growth_for_these_limits": "the best for each doping"}, "ground_state": {"method": "r²SCAN+rVV10", "program": "our DFT code", "energy_above_hull_meV_per_atom": 0, "magnetic_order": "none"}, "notes_on_the_results": {"notes": ["The limits are from vacancies of Bi, Ge and Te; the vacancy of a whole Ge₂ group; interstitial Bi, Ge and Te; the antisites Bi on Ge, Bi on Te, Ge on Bi, Ge on Te, Te on Bi and Te on Ge. Net charges are in brackets, with any spin. The elements' usual charges are no guide here, so each is taken with its electrons paired at growing charges of both signs, up to one that is too great for it, and beyond 4 only as far as its ions' full charges lead. Unpaired electrons are tried where one of those states has a level for them. A listed state needn't be the defect's stable one anywhere in the gap, and at a high charge may include carriers that the host traps beside it. A defect that rebuilds its bonds in a way that wasn't calculated may cost less, which would make a limit too hopeful. No group was calculated as an interstitial. The supercell has 50 atoms, and its images lie 10.3 Å apart. There, at one mean-value k-point, away from Γ, VASP relaxed 187 defect structures with PBEsol, and then, with r²SCAN+rVV10, each defect's best at each charge that it held. A relaxation stops, often at its first step in the second functional, once it is predicted to gain under 4 meV more in the first or 8 meV in the second, and that gain is counted. One that runs out of steps may have up to 50 meV left. The size correction (after Kumagai and Oba) uses a static permittivity of 11 to 36 by axis, from our DFT code's perturbation theory with r²SCAN. That functional gives this crystal a direct gap of only 0.54 eV, so the permittivity is a rough one, from a coarse k-mesh that avoids the points of high symmetry.", "Aligned by the mean electrostatic potential, HSE06's valence-band top lies 0.13 eV below r²SCAN+rVV10's, and its conduction-band bottom 0.13 eV above r²SCAN+rVV10's, whose gap is 0.49 eV with the supercell's settings. Spin–orbit coupling is left out, and may narrow that gap by up to about 1 eV. The chemical potentials are bounded by the crystal's competing phases, calculated in our DFT code with r²SCAN+rVV10 at 0 K. Any lower form of its own formula is ignored.", "p-type limit: −0.36 eV, counted from the valence-band top into the gap, and so inside the band. Only with the Fermi level there would interstitial Bi (3+), interstitial Ge (2+) and Te on Bi (+) cost nothing. This is in the growth that favours p-type doping most, with chemical potentials, counted from the elements at 0 K, of −0.69 eV for Bi, −0.24 eV for Ge and −0.01 eV for Te.", "In that growth, with the Fermi level at the valence-band top, the formation energies, in the order in which the donors would pin it, are 1.08 eV for interstitial Bi (3+), 0.72 eV for interstitial Ge (2+), 0.36 eV for Te on Bi (+), 2.26 eV for interstitial Te (4+), 1.28 eV for the Ge vacancy (2+), 2.68 eV for interstitial Ge (4+), 2.01 eV for interstitial Te (3+, spin 1/2), 3.10 eV for the Ge₂ vacancy (4+), 1.57 eV for Te on Ge (2+), 2.37 eV for the Bi vacancy (3+), 2.42 eV for interstitial Ge (3+, spin 1/2), 4.14 eV for interstitial Bi (5+), 1.77 eV for interstitial Te (2+), 1.78 eV for interstitial Bi (2+, spin 1/2), 2.78 eV for the Ge₂ vacancy (3+, spin 1/2), 1.92 eV for Ge on Te (2+), 0.96 eV for Ge on Bi (+), 2.33 eV for the Ge₂ vacancy (2+), 2.34 eV for the Bi vacancy (2+, spin 1/2), 1.37 eV for the Ge vacancy (+, spin 1/2), 1.42 eV for Bi on Ge (+), 1.56 eV for Bi on Te (+), 1.84 eV for interstitial Te (+, spin 1/2), 2.54 eV for interstitial Bi (+) and 2.92 eV for the Ge₂ vacancy (+, spin 1/2). Where a defect costs more at a greater charge, by these energies it never takes that charge with the Fermi level in the gap. For the Bi vacancy (+) there is only a rough estimate from PBEsol, by which it would pin the Fermi level later. Interstitial Bi (3+) has 6 Te at 3.08 to 3.13 Å.", "n-type limit: 0.10 eV, counted from the conduction-band bottom into the gap. With the Fermi level there, Ge on Bi (−) costs nothing. By HSE06's edges that is too near the edge to tell whether n-type doping is hindered. This is in the growth that favours n-type doping most, with chemical potentials, counted from the elements at 0 K, of −0.39 eV for Bi, 0.00 eV for Ge and −0.18 eV for Te, in equilibrium with elemental Ge and solid Bi₂Te₃ from the Materials Project.", "In that growth, with the Fermi level at the conduction-band bottom, the formation energies, in the order in which the acceptors would pin it, are −0.10 eV for Ge on Bi (−), 0.14 eV for the Ge vacancy (4−), 0.23 eV for the Ge vacancy (3−, spin 1/2), 0.26 eV for the Bi vacancy (3−), 0.47 eV for the Ge vacancy (2−), 1.02 eV for Bi on Ge (3−), 0.73 eV for Ge on Te (2−), 0.82 eV for the Te vacancy (2−), 2.63 eV for the Ge₂ vacancy (6−), 0.94 eV for the Bi vacancy (2−, spin 1/2), 1.01 eV for Bi on Ge (2−, spin 1/2), 0.52 eV for Bi on Te (−), 2.59 eV for the Ge₂ vacancy (5−, spin 1/2), 1.85 eV for Te on Ge (3−, spin 1/2), 2.52 eV for Te on Ge (4−), 0.68 eV for Bi on Ge (−), 2.80 eV for the Ge₂ vacancy (4−), 1.46 eV for Te on Ge (2−), 2.41 eV for the Ge₂ vacancy (3−, spin 1/2), 1.67 eV for interstitial Ge (2−), 3.42 eV for interstitial Ge (4−), 3.63 eV for interstitial Te (4−), 3.05 eV for interstitial Ge (3−, spin 1/2), 1.02 eV for the Te vacancy (−, spin 1/2), 2.10 eV for interstitial Te (2−), 1.30 eV for Te on Bi (−), 1.45 eV for Te on Ge (−, spin 1/2), 2.94 eV for the Ge₂ vacancy (2−), 1.70 eV for the Ge₂ vacancy (−, spin 1/2), 2.02 eV for interstitial Ge (−, spin 1/2), 2.37 eV for interstitial Te (−, spin 1/2) and 2.39 eV for interstitial Bi (−). Where a defect costs more at a greater charge, by these energies it never takes that charge with the Fermi level in the gap. For the Te vacancy (4−), interstitial Bi (3−), a lower form of interstitial Ge (4−), a lower form of interstitial Te (4−) and Te on Ge (6−) there is only a rough estimate from PBEsol, by which each would pin the Fermi level later. Ge on Bi (−) has 6 Te at 3.03 to 3.07 Å, where Bi had 6 Te at 3.17 Å.", "The Ge vacancy (4+), the Ge vacancy (3+), the Te vacancy (2+), the Te vacancy (+), interstitial Bi (4+), Bi on Ge (3+), Bi on Ge (2+), Bi on Te (3+), Bi on Te (2+), Ge on Bi (3+), Ge on Bi (2+), Ge on Te (4+), Ge on Te (3+), Te on Bi (3+), Te on Bi (2+), Te on Ge (4+), Te on Ge (+), Te on Ge (3+) and the Bi vacancy (−) are left out, since each doesn't hold that charge here, and takes electrons from the valence band or from distant atoms. The Bi vacancy (5−), the Bi vacancy (4−), the Ge₂ vacancy (8−), the Ge₂ vacancy (7−), interstitial Te (3−), Bi on Te (3−), Bi on Te (2−), Ge on Bi (3−), Ge on Bi (2−), Ge on Te (4−), Ge on Te (3−), Te on Bi (3−) and Te on Bi (2−) are left out, since each doesn't hold that charge here, and gives electrons to the conduction band or to distant atoms. Whether a defect holds a charge was tested only in PBEsol or r²SCAN, so a state that is left out might be held with the Fermi level between r²SCAN's band edge and HSE06's. Both limits lie beyond r²SCAN's own band edges, so such a state could pin the Fermi level sooner. A hole or an electron in a wide orbital that is made of a band's own states is taken to move with that band's edge from r²SCAN to HSE06. The formation energies above include that change, which is 0.13 eV for the Bi vacancy (2+, spin 1/2), 0.13 eV for the Ge₂ vacancy (3+, spin 1/2), 0.13 eV for the Ge₂ vacancy (+, spin 1/2), 0.27 eV for interstitial Bi (+), 0.25 eV for interstitial Bi (5+), 0.13 eV for interstitial Bi (2+, spin 1/2), 0.25 eV for interstitial Te (4+), 0.13 eV for interstitial Te (3+, spin 1/2), 0.25 eV for Ge on Bi (+), 0.13 eV for the Bi vacancy (2−, spin 1/2), 0.25 eV for the Ge₂ vacancy (2−), 0.25 eV for the Ge₂ vacancy (4−), 0.13 eV for the Ge₂ vacancy (3−, spin 1/2), 0.13 eV for the Ge₂ vacancy (5−, spin 1/2), 0.27 eV for interstitial Ge (4−), 0.13 eV for interstitial Ge (3−, spin 1/2), 0.27 eV for interstitial Te (4−) and 0.27 eV for Te on Ge (4−)."]}, "run_times": {"this_property": ["Our DFT code, r²SCAN single point, 2 runs (10 atoms): 6 s (36 k-points) and 9 s (5×5×5 k-mesh) on 4 vCPUs (AMD EPYC).", "Our DFT code, r²SCAN single point with band energies (10 atoms, 81 k-points, bands at 66 k-points): 9 s on 16 vCPUs (AMD EPYC).", "Our DFT code, r²SCAN single point with band energies, 2 runs (10 atoms, 81 k-points): 10 s (bands at 22 k-points) and 10 s (bands at 21 k-points) on 4 vCPUs (AMD EPYC).", "Our DFT code, HSE06 single point with band energies (10 atoms, 4×4×4 k-mesh, bands at 1 k-point): 49 s on 16 vCPUs (AMD EPYC).", "Our DFT code, r²SCAN single point with band energies (10 atoms, 4×4×4 k-mesh, bands at 4 k-points): 7 s on 4 vCPUs (Intel Xeon Platinum 8488C).", "Our DFT code, r²SCAN DFPT permittivity and Born charges with their ground state (10 atoms, 3×3×3 k-mesh): 6.8 min on 4 vCPUs (Intel Xeon 6975P-C).", "Our DFT code, r²SCAN DFPT Γ-point phonons with their ground state (10 atoms, 3×3×3 k-mesh): 20 min on 4 vCPUs (AMD EPYC 9R45).", "pydefect, finite-size charge corrections, 245 runs: 2 to 3 s each on 4 vCPUs (AMD EPYC), summing to 9.7 min.", "Its runs, timed or not, include those on the perfect crystal, and any on an element, but not those behind its hull of competing phases."]}}